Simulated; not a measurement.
{"film": "amorphous In–Ga–Zn oxide (In:Ga:Zn = 3:1:1)", "defect": "one added H", "method": "Plane-wave PAW DFT in VASP 6.6.1, with the potentials In_d, Ga_d_GW, Zn, O and H, at 450 eV, in a periodic amorphous cell of about 72 metal atoms, made self-consistent at the one k-point (¼, ¼, ¼). Each run begins with a rough one in PBEsol, which in a charged cell gives a BRMIX warning, as it starts from neutral atoms. Every run is a single point at a structure that r²SCAN relaxed in our DFT code, in a cell that a learned potential had quenched. A defect's structure is a minimum from a search about one site. It needn't be the lowest there, nor its charge the stable one. The cell has one defect for about 100 O, and a uniform background cancels any charge. Its O are matched to the perfect film's by the least movement, which also names any vacant site, and a distance from the defect is from the nearest of that site and its H. r²SCAN and LAK are meta-GGAs, and HSE06 is a screened hybrid. A shift is a core electron's binding energy, as XPS sees it, less its element's mean in the perfect cell. An initial-state shift has no hole, and is that of the depth of r²SCAN's 1s level, for the metals too. A shift with the hole comes from the cost in total energy of taking an electron from one atom's O 1s, In 3d, Ga 2p or Zn 2p shell and out of the cell, while the valence electrons relax, without spin, and the atoms and the other core electrons are held. That cost less the 1s level's depth is set against its mean over eight O, or two atoms of that metal, drawn at random from the perfect cell, and the difference is added to the initial-state shift. A defect's cell is aligned with the perfect one on the levels of the half of the atoms that lie furthest from the defect. The atoms described are any hydroxyl's O, the nearest metal to any H on metal and, where electrons are trapped, the nearby metal or pair of metals whose spheres gain most s electrons in r²SCAN. Beside an H, those must also match the metals that hold the electrons in our DFT code. If that leaves no O or no metal, the most changed one is added, which is that within 4 Å whose 1s level the defect moves most, up or down. In, Ga and Zn count as bonded to O within 2.65, 2.35 and 2.5 Å, and to H within 2.45, 2.2 and 2.25, and H to O within 1.3.", "film's_making": "The film is modelled by 8 cubic, periodic and stoichiometric cells of 168 atoms, with no surface and no hydrogen of their own. A learned potential cooled each from a melt, at 10 K/ps from 1,900 to 700 K, at no pressure. r²SCAN relaxed the cells to zero pressure, though a cube keeps a shear stress of about 1 GPa, and aged them: it put a vacancy (neutral, and +2) or a proton at each O, or a hydride beside each metal atom, relaxed, undid that and relaxed again, and kept any form that was over 0.04 eV lower with no O–O or metal–metal bond. A wider search can still find lower ones. A sputtered or ALD film isn't made so, and its structure may differ.", "known_errors": "An initial-state shift can have the wrong sign beside a defect: in our first 450 or so defects, r²SCAN's hole added 0.4 to 1.0 eV at a hydroxyl, and took 0.3 to 1.0 eV from a metal with trapped electrons, 0.2 ± 0.1 from a hydride's metal and 0.1 ± 0.2 from an O beside a vacancy. Beside a charged defect that was alone, with no free carriers, the shifts would be roughly 0.2 eV higher for each positive charge and lower for each negative one, which can be 100% of them, and that isn't added. The few drawn atoms leave the zero of the shifts with a hole unsure by about 0.04 eV, or 8% of a shift of 0.5 eV. In five defects' cells, a cutoff of 600 eV or four k-points moved r²SCAN's shifts by at most 0.01 eV, or 2% of their mean size. Between gases, such shifts were within about 5% of those of PySCF with all electrons, though each metal had only two or three gases. No larger cell was tried, and no second code has repeated a film.", "lab_check": "Against hydroxyls' measured O 1s shifts in eight crystalline hydroxides and oxyhydroxides, r²SCAN's were 14% (0.16 eV) off on average, mostly too small, which passes our bar of 25%. LAK's and HSE06's were 12% off. In amorphous InGaZnO₄, ZnGa₂O₄ and ZnAl₂O₄, seven separations of O 1s from a metal's line, less the same in that metal's own oxide, were 92% (0.23 eV) off in r²SCAN, which misses that bar, though the sources themselves scatter by 0.1 to 0.3 eV. The shifts of metal–metal bonds in GaSe and InSe had the right sign and were 33% too small, but are too few for a test. No shift at a vacancy or a hydride was checked.", "series": "XPS shifts: added H atoms in amorphous In–Ga–Zn oxide (In:Ga:Zn = 3:1:1)", "cell": {"name": "cell 2, site 72", "atoms_with_no_defect": "In42 Ga14 Zn14 O98", "side_Å": 12.91, "film's_density_g/cm³": 6.27}, "charge": "−1", "hydrogen_is": "a hydroxyl", "atoms_within_4_Å_of_the_defect_or_described_below,_by_their_numbers_in_this_cell,_xyz_in_Å": "H 168: 0.00 0.00 0.00; O 119: -0.10 -0.88 -0.43; O 152: 0.76 1.38 1.13; In 36: 1.85 -1.92 0.09; In 32: 0.10 -0.83 -2.58; O 142: 1.15 1.14 -2.39; In 1: 0.90 2.73 -0.50; Ga 48: 2.34 0.58 1.79; In 10: -2.50 -0.14 1.65; O 138: 3.11 -0.09 0.10; O 97: -1.85 -2.15 1.59; O 128: -2.78 1.64 0.59; O 118: 2.11 -1.29 2.19; O 144: -1.04 0.32 3.16; O 100: 1.83 -1.99 -2.05; O 72: -2.06 1.32 -2.38; In 20: -2.39 -2.68 -0.46; O 105: -3.56 -0.92 -0.21; O 92: 0.61 -3.57 0.75; In 4: 3.19 1.23 -1.56; In 35: 0.14 2.19 3.14; O 124: -0.78 3.90 0.08", "about_this_form": ["Its H is bonded as at charge +1, and metals nearby trap the two further electrons. Except in Ga-rich films with no In, such forms nearly always lie over their site's form at +1 in HSE06, even with the Fermi level at the conduction edge."], "atoms": [{"line": "O 1s of atom 119", "is": "a hydroxyl's O", "neighbours_(and_how_many_O_each_metal_has)": "In at 2.16 Å (5 O), In at 2.27 Å (6 O); H at 0.980 Å", "from_the_defect_Å": 0.98, "in_the_perfect_film": "In at 2.08 Å (5 O), In at 2.20 Å (6 O), In at 2.28 Å (6 O)", "moved_from_there_Å": 0.37, "initial-state_shift_in_r²SCAN_eV": 0.58, "of_which_the_change_from_the_perfect_film_eV": 0.96, "shift_with_the_hole_eV": {"r²SCAN": 1.21, "LAK": 1.36, "HSE06": 1.19}}, {"line": "In 3d of atom 1", "is": "a metal with a share of the trapped electrons", "neighbours": "O at 2.13, 2.13 and 2.49 Å; nearest metal In at 2.95 Å", "from_the_defect_Å": 2.92, "in_the_perfect_film": "O at 2.10, 2.14, 2.19, 2.20, 2.38 and 2.51 Å; nearest metal Zn at 3.32 Å", "moved_from_there_Å": 1.73, "s_electrons_gained_in_r²SCAN": 0.31, "initial-state_shift_in_r²SCAN_eV": 0.64, "of_which_the_change_from_the_perfect_film_eV": 0.63, "shift_with_the_hole_eV": {"r²SCAN": -0.05, "LAK": -0.01, "HSE06": -0.09}}], "other_atoms_within_4_Å": {"columns": "the atom (and its neighbours), its distance from the defect in Å, its initial-state shift in r²SCAN, and the change in that from the perfect film, in eV", "rows": ["O 152 (In2Ga) 1.94 -0.14 0.32", "In 36 (6 O) 2.67 0.06 0.02", "In 32 (5 O) 2.71 0.17 0.33", "O 142 (In3Ga, was In2Ga) 2.88 0.56 0.27", "Ga 48 (5 O) 3.00 -0.14 0.11", "In 10 (5 O) 3.00 0.30 0.06", "O 138 (In3Ga) 3.12 -0.05 0.00", "O 97 (In2GaZn, was In2Ga) 3.25 0.28 0.35", "O 128 (In2Ga, was In3Ga) 3.28 0.34 -0.43", "O 118 (In3Ga) 3.31 0.23 0.09", "O 144 (In4) 3.34 -0.01 0.04", "O 100 (In2Ga) 3.39 0.10 0.04", "O 72 (In2Zn) 3.41 -0.54 -0.41", "In 20 (5 O) 3.63 0.20 0.02", "O 105 (In4) 3.68 0.51 -0.02", "O 92 (In2Ga) 3.70 0.31 0.08", "In 4 (5 O) 3.76 0.08 0.11", "In 35 (6 O) 3.83 0.02 0.07", "O 124 (In2Ga2) 3.98 0.24 0.28"]}, "initial-state_shifts_in_r²SCAN_of_the_cell's_97_O_other_than_a_hydroxyl's": {"mean_change_from_the_perfect_film_of_the_12_within_4_Å_eV": 0.05, "greatest_eV": {"here": 0.6, "at_the_same_sites_in_the_perfect_film": 0.88}, "number_over_+0.8_eV": {"here": 0, "at_the_same_sites_in_the_perfect_film": 1}}, "rough_addition_to_the_shifts_beside_the_defect_if_it_were_alone,_with_no_background_or_free_carriers,_as_a_point_charge_in_the_film's_calculated_static_permittivity_eV": -0.19, "mean_seconds_for_one_hole_on_16_vCPUs,_with_the_last_two_starting_from_r²SCAN's_orbitals": {"the start in PBEsol": 352, "r²SCAN": 440, "LAK": 525, "HSE06": 2968}, "run_times": ["r²SCAN ground state, with core levels and field gradients, in VASP, 2 runs (168 to 169 atoms): 664 to 787 s each on 16 vCPUs (AMD EPYC).", "single points with a core hole in r²SCAN, then LAK, then HSE06, in VASP, 2 runs (169 atoms): 4,013 to 4,559 s each on 16 vCPUs (AMD EPYC).", "LAK ground state, with core levels and field gradients, in VASP (169 atoms): 718 s on 16 vCPUs (Intel Xeon).", "HSE06 ground state, with core levels and field gradients, in VASP (169 atoms): 2,708 s on 16 vCPUs (Intel Xeon)."]}